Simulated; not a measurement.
{"property": "charge levels of a point defect", "host": "cuprite Cu₂O", "formula": "Cu2O", "space_group": "Pn-3m", "defect": "a vacancy of Cu", "symbol": "v_Cu", "method": "The defects' values and the gaps are calculated by DFT, and not measured. The main ones are the hybrid HSE06's, with r²SCAN's beside them where those were obtained. The program is the DFT code (and for some runs version 0.2.0), a plane-wave PAW code, at 420 eV, with one mean-value k-point in each supercell. In every functional the cell is held at r²SCAN's lattice, and the host's sites and the distances between them are r²SCAN's. At each charge r²SCAN relaxed many starts in the small cell (sites, bonds made or broken, spins and random moves), and the best of those in the main cell. HSE06 then relaxed the best few at the charges that might be stable, with further starts where a carrier might settle on one atom. Charged cells have Kumagai and Oba's correction (Phys. Rev. B 89, 195205), by our own code, with the static permittivity. Band edges are the perfect crystal's in the same functional, a hybrid's from a coarse mesh plus r²SCAN's change to a fine one, and they aren't shifted to the measured gap. As a check of the size, r²SCAN's lowest structures were relaxed again in the large cell. There is no spin–orbit coupling, dispersion term or vibrational energy. Each run's spin is collinear and fixed. Open shells with no net spin were tried only on dangling bonds in a covalent crystal, or where some moments had turned over by themselves. Holes on separate anions were mostly tried only with parallel spins, so their net spin is undecided.", "known_error": "Against 60 measured levels of pairs, most of them in Si and none a deep one in an oxide, this method's HSE06 missed by 0.09 eV on average and by at most 0.42, so close levels or spins may be in the wrong order, and 14 of the 60 came out metastable or at or beyond a band's edge. Against 18 measured binding energies HSE06 missed by 0.21 eV on average and by at most 0.74, nearly always binding too strongly. Other functionals' values weren't checked against measurements. Levels in wide-gap oxides and nitrides are probably less sure, since they move with the share of exact exchange. The large cell moved about 95% of r²SCAN's levels and bindings by 0.09 eV or less, though it tends to move a layered host's further. Searching 61 defects again, with three times the random moves, found a lower state in HSE06 for 5 of them, by 0.2 to 0.5 eV, and at 7 of 183 stable charges.", "definitions": "Each charge has the lowest sites, shape and spin that were found for it, so a level may join states on unlike sites. Levels are thermodynamic. Stable charges, structures and unlabelled values are HSE06's. A level at or just beyond an edge is of a localised state, and may lie inside the real gap, above all where HSE06's is too narrow. Another functional's values are for the same charges, from its own valence band, and may lie outside its own gap. They're left out where no such state was obtained in it, or its lowest isn't counted. A state isn't counted if a carrier has over 30% of its weight spread on the far half of the atoms, so shallow, hydrogen-like levels are missing, and such a donor or acceptor shows as charged across the gap. Nor is one in which the host breaks down at an extreme charge, by joining its anions with more holes than the parts bring or by further atoms leaving their sites, though most that have a milder charge's shape do count, as do most pairs with v_O at +2. Such states weren't searched in full. A state's energy is its cell's less the perfect cell's, with its electrons exchanged at the valence band's top and no reservoir for its atoms. Its nearest atoms are in Å from its middle. An atom's moment is the spin in its share of the cell, which can be a neighbour's dangling bond's. A small v is a vacancy.", "notes_with_values_in_HSE06_unless_they_name_another_method": ["Some of these results are doubtful; see the notes after them."], "band_gap_eV": {"HSE06": 2.03, "r2SCAN": 0.79}, "stable_charges_in_HSE06": [0, -1], "charge_transition_levels": [{"transition": "(0/-1)", "above_valence_band_eV": {"HSE06": 0.32}, "below_conduction_band_in_HSE06_eV": 1.71}], "states": [{"method": "HSE06", "charge": 0, "stable_for_fermi_levels_eV": [0.0, 0.32], "net_spin_μB": 1, "structure": "One Cu lies between the sites, with 4 O at 1.99 to 2.04 Å. A 2-fold site of Cu is empty, 1.49 Å from the Cu. A 2-fold site of Cu is empty, 1.51 Å from the Cu. The two empty sites are 3.00 Å apart. Its largest moments, in μB, are 0.68 on Cu.", "energy_eV": {"HSE06": 6625.387}, "of_which_Kumagai_Oba_correction_eV": 0, "nearest_atoms": ["Cu 0.00 0.00 0.04", "O 0.00 -1.82 -0.88", "O -1.83 0.01 0.83", "O 1.83 -0.01 0.83", "O -0.01 1.82 -0.88"]}, {"method": "HSE06", "charge": -1, "stable_for_fermi_levels_eV": [0.32, 2.03], "net_spin_μB": 0, "structure": "A 2-fold site of Cu is empty.", "energy_eV": {"HSE06": 6625.704}, "of_which_Kumagai_Oba_correction_eV": 0.363, "nearest_atoms": ["O -0.98 0.98 -0.99", "O 0.98 -0.98 1.00"], "next_state_found": {"method": "HSE06", "higher_by_eV": {"HSE06": 0.3}, "net_spin_μB": 0, "structure": "One Cu lies between the sites, with 4 O at 2.16 to 2.17 Å and 4 Cu at 2.61 to 2.62 Å. A 2-fold site of Cu is empty, 1.51 Å from the Cu. A 2-fold site of Cu is empty, 1.49 Å from the Cu. The two empty sites are 3.00 Å apart."}}], "search": {"charges_tried": [-3, -2, -1, 0, 1], "r2SCAN_relaxations_in_the_small_cell": 260, "r2SCAN_relaxations_in_the_main_cell": 18, "HSE06_relaxations": 4}, "host_crystal": {"lattice": "relaxed in r²SCAN", "primitive_cell_Å": ["4.2457 0.0000 0.0000", "0.0000 4.2457 0.0000", "0.0000 0.0000 4.2457"], "atoms_Å": ["Cu 0.0000 0.0000 0.0000", "Cu 0.0000 2.1228 2.1228", "Cu 2.1228 2.1228 0.0000", "Cu 2.1228 0.0000 2.1228", "O 1.0614 1.0614 1.0614", "O 3.1842 3.1842 3.1842"], "static_permittivity_in_r2SCAN_xx_yy_zz": [9.2, 9.2, 9.2], "supercells": {"small": {"atoms": 72, "nearest_image_Å": 10.4}, "main": {"atoms": 120, "nearest_image_Å": 12.7, "matrix": [[-2, 1, 2], [2, -2, 1], [2, 1, 2]], "k_point": [0.23, -0.23, 0.25]}, "large": {"atoms": 240, "nearest_image_Å": 15.9}}}, "notes_on_the_results": {"notes_with_values_in_HSE06_unless_they_name_another_method": ["v_Cu(0) has more of the host's atoms off their sites than at -1, so its further carriers may be held by the rearranged host as much as by the defect."]}, "run_times": ["search of many r²SCAN relaxations, four at a time, in the small cell, 5 runs (71 atoms): 1,037 to 1,429 s each on 16 vCPUs (AMD EPYC).", "r²SCAN relaxation, in the main cell, 19 runs: 57 to 251 s each on 8 vCPUs (AMD EPYC).", "HSE06 band edges, in the primitive cell (6 atoms): 10 s on 32 vCPUs (AMD EPYC).", "r²SCAN band edges, in the primitive cell, 2 runs (6 atoms): 4 to 7 s each on 32 vCPUs (AMD EPYC).", "HSE06 relaxation, in the main cell, 5 runs: 5 to 466 s each on one H100.", "r²SCAN relaxation, in the large cell, 3 runs: 5 to 8 s each on one H100."]}